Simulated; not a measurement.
{"formula": "CaZnSbF", "space_group": "P4/nmm", "property": "relaxed structure and formation energy", "method": {"name": "r²SCAN", "program": "dft", "known_error": "On compounds other than oxides and halides in our tests, it missed measured formation enthalpies by 0.06 eV per atom and volumes by 1.6% on average. Its competing phases and elements may have used any of our builds. Put on one zero, their energies agreed within 0.13 meV per atom in nine of ten, but about one magnetic run in fifty ended in another state."}, "notes": ["A learned potential took the relaxation's first steps, and DFT finished it. No distortion of lower symmetry was looked for, except any that an order of spins or orbitals brings, so the crystal may be unstable against one.", "The values with spin–orbit coupling rest on a further run, with no atom moved. All the others leave it out.", "The hull is built from a list of measured and predicted phases of these elements, in the same method. Most of those were relaxed by a learned potential and then loosely by DFT, which in a few left the potential's cell as it was.", "The formation energy is relative to fcc Ca, hcp Zn, rhombohedral Sb and F₂ molecules.", "Our list of phases has no other structure of this formula, so none was compared.", "With spin–orbit coupling a gap in r²SCAN is usually too narrow, so it needn't be nearer the real one than the gap without."], "caution": "Some of these results are doubtful; see the notes after them.", "structure": {"origin_choice": 2, "cell": {"a": 4.162, "c": 9.204}, "sites": [["Ca", "2c", 0.25, 0.25, 0.3717], ["Zn", "2a", 0.75, 0.25, 0], ["Sb", "2c", 0.25, 0.25, 0.812], ["F", "2b", 0.75, 0.25, 0.5]], "relaxed_in": "r²SCAN", "before_relaxation": {"source": "a calculated one from the Alexandria database", "space_group": "P4/nmm", "origin_choice": 2, "cell": {"a": 4.198, "c": 9.319}, "sites": [["Ca", "2c", 0.25, 0.25, 0.3704], ["Zn", "2a", 0.75, 0.25, 0], ["Sb", "2c", 0.25, 0.25, 0.811], ["F", "2b", 0.75, 0.25, 0.5]]}}, "values": {"formation_energy_eV_per_atom": -1.902, "energy_above_hull_meV_per_atom": 44, "cohesive_energy_eV_per_atom": 3.65, "band_gap_eV": 0.54, "gap_is_direct": false, "least_direct_gap_eV": 0.57, "density_g_per_cm3": 5.13, "volume_Å3_per_atom": 19.93, "magnetic_order": "none", "formation_energy_with_spin_orbit_eV_per_atom": -1.901, "band_gap_with_spin_orbit_eV": 0.37, "least_direct_gap_with_spin_orbit_eV": 0.37, "dimensions_of_bonding": 3, "is_polar": false, "nearest_neighbours_Å": {"Ca–F": 2.39, "Zn–Sb": 2.71}, "neighbours": {"Ca": "4 F at 2.39 Å and 4 Sb at 3.39 Å [1 more Sb at 4.05 Å]", "Zn": "4 Sb at 2.71 Å and 4 Zn at 2.94 Å", "Sb": "4 Zn at 2.71 Å and 4 Ca at 3.39 Å [1 more Ca at 4.05 Å]", "F": "4 Ca at 2.39 Å [FCa₄ tetrahedron, angles 104 to 121°]"}, "shortest_distances_of_other_pairs_Å": {"Ca–Ca": 3.77}, "lowest_mixture_of_other_formulas": [{"formula": "CaZn2Sb2", "space_group": "P-3m1", "share_of_atoms": 0.625, "formation_energy_eV_per_atom": -0.567, "structure_is_from": "the Materials Project"}, {"formula": "CaF2", "space_group": "Fm-3m", "share_of_atoms": 0.375, "formation_energy_eV_per_atom": -4.245, "structure_is_from": "the Materials Project"}], "energy_above_that_mixture_meV_per_atom": 44}, "notes_on_the_results": {"notes": ["With a gap as narrow as this crystal's, r²SCAN can put the wrong valley lowest, as it does in Ge.", "Through its 4 F, Ca shares edges with 4 Ca, and corners with 4 Ca (Ca–F–Ca 121°). That count leaves out Zn and Sb.", "No moments survive from a start with parallel spins.", "The band gap is indirect, from a point near k = (0.2, 0, 0.5) to Γ. The least direct gap lies at Γ. Here k is in the reciprocal axes of the conventional cell.", "Without spin–orbit coupling, a narrow gap in r²SCAN of a compound of Sb, Te, Hg or Tl can be too wide as well as too narrow."]}, "run_times": {"relaxation_and_ground_state": ["The learned potential PET-MAD, first guess at the structure, which DFT may not use (8 atoms): 19 s on 4 vCPUs (AMD EPYC).", "r²SCAN single point, 3 runs (8 atoms): from 6 s (72 k-points) to 17 s (64 k-points, spin-polarised) on 4 vCPUs (AMD EPYC), summing to 33 s.", "r²SCAN relaxation (8 atoms, 128 k-points, 6 steps): 18 s on 4 vCPUs (AMD EPYC).", "r²SCAN single point with band energies, 2 runs (8 atoms, 144 k-points): 10 s (bands at 10 k-points) and 16 s (bands at 92 k-points) on 4 vCPUs (AMD EPYC).", "r²SCAN+SOC single point with band energies (8 atoms, 72 k-points, bands at 10 k-points): 16 s on 4 vCPUs (AMD EPYC).", "r²SCAN+SOC single point with band energies (8 atoms, 72 k-points, with a search for the band edges over many further k-points): 10 s on 16 vCPUs (AMD EPYC).", "Together these used 10 vCPU-minutes."]}}